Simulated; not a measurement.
{"formula": "Bi4SeS5", "space_group": "C2/m", "property": "dielectric response", "method": {"name": "r²SCAN perturbation theory for the field, and r²SCAN+rVV10 finite displacements for the vibrations, at 0 K", "program": "dft", "known_error": "In our tests of r²SCAN on salts of Pb or Bi, without spin–orbit coupling, the electronic permittivity was typically 26% too low where it was over 10 (6 crystals)."}, "notes": ["The indices and the reflectance, at normal incidence, hold well below the gap and above the vibrations, and the polarisability is by Clausius and Mossotti's relation. A single permittivity is a mean over directions, and the single index and the reflectance follow from the mean electronic permittivity. The principal indices are listed lowest first, and the birefringence is their spread.", "Tensors have x along a and y in the plane of a and b, and a Born tensor is that of the atom at its site's listed position, with a row for each direction of the field. An element's sites are numbered in the structure's order.", "The listed frequencies are harmonic, at Γ and transverse, with each degenerate set given once. Stability away from Γ wasn't calculated.", "The remaining notes are on the crystal's structure and ground state.", "The ground state's two gaps alone don't show whether spin–orbit coupling has inverted the bands.", "Without spin–orbit coupling, the gap in r²SCAN+rVV10 of a compound of Pb, Bi or Po can be far wider than the real one, as it is in PbTe and Bi₂Te₃.", "With spin–orbit coupling a gap in r²SCAN+rVV10 is usually too narrow, unless the bands are inverted, so it needn't be nearer the real one than the gap without."], "caution": "Some of these results are doubtful; see the notes after them.", "values": {"static_permittivity": null, "electronic_permittivity": 15.3, "ionic_permittivity": null, "refractive_index": 3.91, "principal_refractive_indices": [3.384, 4.113, 4.184], "birefringence": 0.799, "reflectance_below_the_gap": 0.351, "electronic_polarisability_Å3_per_formula_unit": 55.4, "static_permittivity_tensor": null, "electronic_permittivity_tensor": [[14.4, 0, -2.7], [0, 17.5, 0], [-2.7, 0, 13.9]], "born_charges_e": [{"site": "Bi1", "mean": 4.95, "tensor": [[6.56, 0, -2.03], [0, 6.02, 0], [-0.71, 0, 2.27]]}, {"site": "Bi2", "mean": 6.69, "tensor": [[6.13, 0, -0.56], [0, 7.25, 0], [-1.76, 0, 6.69]]}, {"site": "Se", "mean": -5.27, "tensor": [[-4.21, 0, 0.3], [0, -5.51, 0], [0.17, 0, -6.09]]}, {"site": "S1", "mean": -5.52, "tensor": [[-1.66, 0, 2.09], [0, -8.51, 0], [3.06, 0, -6.39]]}, {"site": "S2", "mean": -3.51, "tensor": [[-5.62, 0, 0.64], [0, -3.33, 0], [0.03, 0, -1.58]]}, {"site": "S3", "mean": -2.73, "tensor": [[-4.13, 0, 0.75], [0, -2.93, 0], [0.82, 0, -1.15]]}], "infrared_active_frequencies_cm-1": [23, 34, 47, 58, 66, 77, 101, 108, 161, 189, 196, 217, 229, 230, 275], "permittivity_that_each_adds": null, "other_optical_frequencies_cm-1": [39, 44, 54, 66, 92, 99, 128, 173, 202, 206, 248, 281], "highest_polar_longitudinal_frequency_cm-1": 287}, "structure": {"cell": {"a": 17.618, "b": 4.066, "c": 8.15, "beta": 105.84}, "sites": [["Bi", "4i", 0.1827, 0, 0.1146], ["Bi", "4i", 0.4844, 0, 0.7229], ["Se", "2a", 0, 0, 0], ["S", "2c", 0, 0, 0.5], ["S", "4i", 0.3377, 0, 0.1353], ["S", "4i", 0.3327, 0, 0.6524]], "relaxed_in": "r²SCAN+rVV10", "starting_structure": "a calculated one from the Alexandria database"}, "ground_state": {"method": "r²SCAN+rVV10", "program": "dft", "energy_above_hull_meV_per_atom": 102, "magnetic_order": "none"}, "notes_on_the_results": {"notes": ["The least direct gap is only 0.84 eV in r²SCAN, whose gaps are usually too narrow, and spin–orbit coupling is left out, so the electronic permittivity and the figures that follow from it may be far off.", "The static permittivity is too unsure to count as a result. It rests on a polar vibration so soft, at 23 cm⁻¹, that a small error in the forces would change it by more than a fifth. As calculated, the static permittivity would be 197 along b, and from 59.0 to 380 in the plane of a and c, with a mean of 212. The polar vibrations' mean frequency, weighted by what each adds and taken over inverse squares, is only roughly 30 cm⁻¹.", "The lowest optical vibration's kinetic energy is 48% Bi and 43% S, and the highest one's 93% S.", "Spin–orbit coupling more than halves the gap in r²SCAN+rVV10, so these values, which leave it out, may be far off.", "The structure's symmetry forbids piezoelectricity."]}, "run_times": {"this_property": ["r²SCAN+rVV10 finite-difference Γ-point phonons with their ground state, 2 runs (10 atoms): 2.1 min (96 k-points) and 8.8 min (405 k-points) on 16 vCPUs (AMD EPYC).", "r²SCAN DFPT permittivity and Born charges with their ground state (10 atoms, 96 k-points, 1,024-point k-mesh for the density and further k-points of its own for the field's response): 3.9 min on 16 vCPUs (AMD EPYC).", "Together these used 3.9 vCPU-hours."]}}